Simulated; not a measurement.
{"formula": "Sc2Pt4GaAl", "space_group": "P4/mmm", "property": "relaxed structure and formation energy", "method": {"name": "r²SCAN", "program": "our DFT code", "known_error": "On alloys and other crystals with few anions or none in our tests, it missed measured formation enthalpies by 0.05 eV per atom and volumes by 1.5% on average. Its competing phases and elements may have used any of our builds. Put on one zero, their energies agreed within 0.13 meV per atom in nine of ten, but about one magnetic run in fifty ended in another state."}, "notes": ["DFT took every step of the relaxation. No distortion of lower symmetry was looked for, except any that an order of spins or orbitals brings, so the crystal may be unstable against one.", "The values with spin–orbit coupling rest on a further run, with no atom moved. All the others leave it out. In our tests on six compounds, our DFT code and VASP differed by 0.01 eV per atom on average in the coupling's effect on the formation energy.", "The hull is built from a list of measured and predicted phases of these elements, in the same method. Most of those were relaxed by a learned potential and then loosely by DFT, which in a few left the potential's cell as it was.", "In our tests the cohesive energies of 22 transition metals missed by 0.4 eV per atom on average, and a compound carries its elements' errors in proportion.", "The states at the Fermi level are averaged over about 0.1 eV.", "A label such as Sc1 counts that element's sites, in the structure's order.", "The formation energy is relative to hcp Sc (ferromagnetic in r²SCAN, unlike the real metal; the moments lower that metal by about 40 meV per Sc atom), fcc Pt, α-Ga and fcc Al.", "Our list of phases has no other structure of this formula, so none was compared."], "caution": "Some of these results are doubtful; see the notes after them.", "structure": {"cell": {"a": 4.475, "c": 6.411}, "sites": [["Sc", "1a", 0, 0, 0], ["Sc", "1d", 0.5, 0.5, 0.5], ["Pt", "4i", 0, 0.5, 0.2458], ["Ga", "1b", 0, 0, 0.5], ["Al", "1c", 0.5, 0.5, 0]], "relaxed_in": "r²SCAN", "before_relaxation": {"source": "a calculated one from the Open Quantum Materials Database", "space_group": "P4/mmm", "cell": {"a": 4.502, "c": 6.483}, "sites": [["Sc", "1a", 0, 0, 0], ["Sc", "1d", 0.5, 0.5, 0.5], ["Pt", "4i", 0, 0.5, 0.2445], ["Ga", "1b", 0, 0, 0.5], ["Al", "1c", 0.5, 0.5, 0]]}}, "values": {"formation_energy_eV_per_atom": -1.099, "energy_above_hull_meV_per_atom": 92, "cohesive_energy_eV_per_atom": 5.75, "band_gap_eV": 0.0, "states_at_fermi_level_per_eV_per_atom": 0.41, "unenhanced_sommerfeld_coefficient_mJ_per_K2_per_mol_of_atoms": 0.97, "density_g_per_cm3": 12.51, "volume_Å3_per_atom": 16.05, "magnetic_order": "none", "formation_energy_with_spin_orbit_eV_per_atom": -1.065, "band_gap_with_spin_orbit_eV": 0.0, "states_at_fermi_level_with_spin_orbit_per_eV_per_atom": 0.43, "dimensions_of_bonding": 3, "is_polar": false, "nearest_neighbours_Å": {"Pt–Al": 2.74, "Sc–Pt": 2.74, "Pt–Ga": 2.77}, "neighbours": {"Sc1": "8 Pt at 2.74 Å, 4 Al at 3.16 Å and 2 Ga at 3.21 Å", "Sc2": "8 Pt at 2.77 Å, 4 Ga at 3.16 Å and 2 Al at 3.21 Å", "Pt": "4 Sc (2 at 2.74 and 2 at 2.77 Å), 2 Al at 2.74 Å, 2 Ga at 2.77 Å and 5 Pt (1 at 3.15 and 4 at 3.16 Å)", "Ga": "8 Pt at 2.77 Å and 6 Sc (4 at 3.16 and 2 at 3.21 Å)", "Al": "8 Pt at 2.74 Å and 6 Sc (4 at 3.16 and 2 at 3.21 Å)"}, "lowest_mixture_of_other_formulas": [{"formula": "ScPt3Al2", "space_group": "P6_3/mmc", "share_of_atoms": 0.375, "formation_energy_eV_per_atom": -1.243, "structure_is_by_analogy": true}, {"formula": "Sc4Pt7Ga6", "space_group": "Im-3m", "share_of_atoms": 0.354, "formation_energy_eV_per_atom": -1.093, "structure_is_from": "Alexandria"}, {"formula": "ScPt2", "space_group": "I4_1/amd", "share_of_atoms": 0.188, "formation_energy_eV_per_atom": -1.218, "structure_is_from": "Alexandria"}, {"formula": "ScPt", "space_group": "Cmcm", "share_of_atoms": 0.083, "formation_energy_eV_per_atom": -1.32, "structure_is_from": "OQMD"}], "energy_above_that_mixture_meV_per_atom": 92, "lower_form_from_a_second_start": {"space_group": "P4/mmm", "cell": {"a": 4.085, "c": 7.575}, "sites": [["Sc", "1a", 0, 0, 0], ["Sc", "1d", 0.5, 0.5, 0.5], ["Pt", "4i", 0, 0.5, 0.2462], ["Ga", "1b", 0, 0, 0.5], ["Al", "1c", 0.5, 0.5, 0]]}}, "notes_on_the_results": {"notes": ["Started from a learned potential's guess instead, DFT relaxes the crystal into another form, with space group P4/mmm and 15.80 Å³ per atom, which is 8 meV per atom lower, and which the energy above the hull doesn't count.", "Neighbours in that form: Sc1 has 8 Pt at 2.77 Å and 4 Al at 2.89 Å [cuboctahedron]. Sc2 has 8 Pt at 2.80 Å and 4 Ga at 2.89 Å [cuboctahedron]. Pt has 4 Sc (2 at 2.77 and 2 at 2.80 Å), 2 Al at 2.77 Å, 2 Ga at 2.80 Å and 4 Pt at 2.89 Å [cuboctahedron]. Ga has 8 Pt at 2.80 Å and 4 Sc at 2.89 Å [cuboctahedron]. Al has 8 Pt at 2.77 Å and 4 Sc at 2.89 Å [cuboctahedron].", "The other values and the later notes are of the crystal, and not of that form.", "The ScPt in the mixture lies 15 meV per atom below a measured form, which is in space group Pm-3m (COD 1523662).", "No lower state came from starting with parallel spins."]}, "run_times": {"relaxation_and_ground_state": ["The learned potential PET-MAD, first guess at the structure, which DFT may not use (8 atoms): 16 s on 4 vCPUs (AMD EPYC).", "Our DFT code, r²SCAN single point, 10 runs (8 atoms): from 10 s (256 k-points, light settings) to 22 s (720 k-points) on 4 vCPUs (Intel Xeon), summing to 2.5 min.", "Our DFT code, r²SCAN relaxation, 3 runs (8 atoms): from 13 s (108 k-points, 4 steps) to 24 s (294 k-points, 7 steps) on 4 vCPUs (Intel Xeon), summing to 59 s.", "Our DFT code, r²SCAN relaxation (8 atoms, 720 k-points, 4 steps): 11 s on 16 vCPUs (Intel Xeon).", "Our DFT code, r²SCAN single point with band energies (8 atoms, 384 k-points, bands at 179 k-points): 24 s on 4 vCPUs (Intel Xeon).", "Our DFT code, r²SCAN single point with density of states (8 atoms, 245 k-points, 1,960-point k-mesh for the density of states): 19 s on 4 vCPUs (Intel Xeon).", "Our DFT code, r²SCAN+SOC single point with density of states (8 atoms, 245 k-points, 1,960-point k-mesh for the density of states): 23 s on 16 vCPUs (Intel Xeon).", "Together these used 27 vCPU-minutes."]}}